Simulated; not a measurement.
{"formula": "YTaO4", "space_group": "I4_1/a", "property": "phonon spectrum", "method": {"name": "harmonic phonons by finite displacements in r²SCAN", "program": "Our DFT code for the forces and phonopy 4.13 for the interpolation, with our own scripts for the force constants and sums", "known_error": "In our tests of r²SCAN, 11 of 136 crystals with a measured structure had an imaginary mode, and in 7 crystals whose lowest mode was at 20i to 73i cm⁻¹, VASP's lay within 9 cm⁻¹ of it."}, "notes": ["The force constants are from frozen waves at 4 distinct wavevectors, on a superlattice that is at least 10 Å across.", "The LO–TO splitting is from Born charges and ε∞ found by perturbation theory in our DFT code with r²SCAN.", "The zone's boundary is listed only where a wave doubles the cell.", "A negative frequency is an imaginary one.", "Wavevectors q are in the reciprocal axes of the conventional cell.", "The values leave out spin–orbit coupling.", "The remaining notes are on the crystal's structure and ground state.", "In a wide-gap oxide of Ti, V, Nb, Ta, Mo or W, the gap in r²SCAN is typically 0 to 15% below the measured edge of absorption, by our tests."], "caution": "Some of these results are doubtful; see the notes after them.", "structure": {"origin_choice": 2, "cell": {"a": 5.198, "c": 10.96}, "sites": [["Y", "4a", 0, 0.25, 0.125], ["Ta", "4b", 0, 0.25, 0.625], ["O", "16f", 0.1793, 0.0015, 0.7156]], "relaxed_in": "r²SCAN", "starting_structure": "a guess, made by putting other elements into another crystal's structure, and relaxing or resizing it with learned potentials"}, "values": {"has_imaginary_modes": true, "most_imaginary_frequency_cm-1": -23, "most_imaginary_at": "q = (1/2, 0, 1/2)", "highest_frequency_cm-1": 837, "optical_frequencies_at_gamma_cm-1": [80, 117, 117, 123, 128, 128, 191, 191, 209, 209, 218, 218, 240, 276, 324, 339, 350, 350, 351, 351, 437, 437, 452, 461, 539, 642, 642, 655, 701, 701, 718, 816, 818], "frequencies_at_zone_boundary_cm-1": {"q = (1/2, 0, 1/2)": [-23, 69, 109, 111, 126, 132, 148, 155, 164, 178, 188, 192, 206, 220, 233, 254, 301, 302, 320, 347, 380, 388, 398, 432, 439, 452, 466, 490, 643, 653, 663, 694, 729, 802, 814, 834], "q = (0, 0, 1)": [36, 36, 69, 69, 76, 76, 126, 126, 169, 169, 186, 186, 213, 213, 251, 251, 282, 282, 325, 325, 416, 416, 416, 416, 429, 429, 501, 501, 645, 645, 701, 701, 756, 756, 820, 820], "q = (1/2, 1/2, 0)": [84, 84, 102, 102, 120, 120, 150, 150, 186, 186, 200, 200, 224, 224, 233, 233, 333, 333, 347, 347, 376, 376, 416, 416, 434, 434, 468, 468, 659, 659, 664, 664, 751, 751, 829, 829]}, "dispersion_cm-1": {"(ζ, 0, 0)": {"ζ = 0": [0, 0, 0, 80, 117, 123, 128, 128, 144, 191, 191, 209, 218, 218, 240, 258, 276, 324, 339, 350, 350, 351, 405, 437, 437, 452, 461, 539, 642, 655, 701, 701, 718, 813, 816, 818], "ζ = 1/2*": [-30, 67, 105, 106, 118, 135, 143, 160, 163, 181, 194, 199, 204, 211, 237, 253, 277, 310, 325, 362, 375, 392, 407, 429, 437, 445, 465, 490, 645, 654, 661, 695, 729, 803, 810, 835], "ζ = 1": [36, 36, 69, 69, 76, 76, 126, 126, 169, 169, 186, 186, 213, 213, 251, 251, 282, 282, 325, 325, 416, 416, 416, 416, 429, 429, 501, 501, 645, 645, 701, 701, 756, 756, 820, 820]}, "(ζ, ζ, 0)": {"ζ = 0": [0, 0, 0, 80, 117, 123, 128, 128, 144, 191, 191, 209, 218, 218, 240, 258, 276, 324, 339, 350, 350, 351, 405, 437, 437, 452, 461, 539, 642, 655, 701, 701, 718, 813, 816, 818], "ζ = 1/4*": [49, 50, 87, 124, 125, 130, 135, 149, 165, 176, 186, 186, 225, 234, 247, 260, 282, 313, 341, 348, 356, 369, 422, 427, 439, 443, 450, 508, 647, 654, 681, 700, 709, 803, 812, 833], "ζ = 1/2": [84, 84, 102, 102, 120, 120, 150, 150, 186, 186, 200, 200, 224, 224, 233, 233, 333, 333, 347, 347, 376, 376, 416, 416, 434, 434, 468, 468, 659, 659, 664, 664, 751, 751, 829, 829]}, "(0, 0, ζ)": {"ζ = 0": [0, 0, 0, 80, 117, 117, 128, 128, 128, 191, 191, 209, 209, 218, 240, 276, 298, 324, 339, 350, 350, 351, 351, 437, 437, 452, 512, 539, 642, 642, 701, 701, 718, 787, 816, 818], "ζ = 1/2*": [28, 28, 60, 78, 95, 95, 132, 132, 136, 176, 176, 213, 215, 215, 242, 269, 299, 299, 307, 335, 360, 397, 397, 434, 434, 444, 506, 522, 643, 643, 702, 702, 731, 779, 817, 820], "ζ = 1": [36, 36, 69, 69, 76, 76, 126, 126, 169, 169, 186, 186, 213, 213, 251, 251, 282, 282, 325, 325, 416, 416, 416, 416, 429, 429, 501, 501, 645, 645, 701, 701, 756, 756, 820, 820]}}, "density_of_states": {"bin_width_cm-1": 50, "percent_of_modes": [2, 6, 13, 10, 11, 4, 8, 5, 11, 5, 1, 0, 3, 8, 3, 2, 6], "percent_imaginary": 0.6}, "mean_frequency_cm-1": null, "zero_point_energy_meV_per_atom": null, "vibrational_entropy_J_per_K_mol_atoms": null, "isochoric_heat_capacity_J_per_K_mol_atoms": null}, "measured": ["Measured on YTaO4 (C2/c): highest zone-centre phonon 825 cm⁻¹ (powder, Raman at room temperature)."], "ground_state": {"method": "r²SCAN", "program": "our DFT code", "energy_above_hull_meV_per_atom": 15, "magnetic_order": "none"}, "notes_on_the_results": {"notes": ["There are imaginary modes at 1 of the 4 wavevectors that were calculated. The lowest calculated mode is 23i cm⁻¹ at q = (1/2, 0, 1/2). It has 62% of its kinetic energy on Ta, 24% on O and 14% on Y. O moves furthest. So the crystal would probably distort at 0 K, unless zero-point motion prevents it. Heat can make such a structure stable, which harmonic phonons can't show. The interpolation between the waves goes down to 44i cm⁻¹, which may be its own error.", "The optical frequencies at Γ are without the shift of the longitudinal modes, which takes none above the highest.", "The sums over the modes don't count as values, since they need every mode to be real. With every imaginary mode, which is 0.6% of all, taken as a real one of the same size, the sums over the zone give a mean frequency of 362 cm⁻¹, a zero-point energy of 67.4 meV per atom, and at 298 K an entropy of 20.9 and a heat capacity of 18.9 J/(K·mol of atoms). The lowest gap in the spectrum runs from 539 to 641 cm⁻¹.", "The dispersion's lines are in the reciprocal axes of the conventional cell, and run from Γ up to the wave that doubles the primitive cell. A point with * is interpolated, which is least sure for the lowest branches, and can make a real mode imaginary. At ζ = 0 the longitudinal modes have their shift for that direction. A mode with * that lies below the lowest calculated one may be the interpolation's own error. Here the interpolation may well make the lowest modes too soft.", "The remaining notes are on the crystal's structure and ground state.", "The crystal lies 15 meV per atom above another structure of this formula, a measured one (COD 1535553) in space group P2/c."]}, "run_times": {"this_property": ["Our DFT code, r²SCAN single point, 11 runs (12 atoms, 128 k-points): 14 to 31 s each on 4 vCPUs (AMD EPYC), summing to 4.8 min.", "Our DFT code, r²SCAN single point, 32 runs (24 atoms, 64 k-points): 8 to 18 s each on 16 vCPUs (AMD EPYC), summing to 7.6 min.", "Our DFT code, r²SCAN DFPT permittivity and Born charges with their ground state (12 atoms, 75 k-points, further k-points of its own for the field's response): 12 s on 16 vCPUs (AMD EPYC).", "phonopy, phonon spectrum and thermal properties from given force constants (12 atoms): 5 s on 4 vCPUs (AMD EPYC).", "phonopy, phonon density of states from given force constants (12 atoms): 3 s on 4 vCPUs (AMD EPYC).", "phonopy, phonon dispersion from given force constants (12 atoms): 1 s on 4 vCPUs (AMD EPYC).", "Together these used 2.4 vCPU-hours."]}}